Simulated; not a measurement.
{"formula": "BaTaF7", "space_group": "Pa-3", "property": "point defect", "of": {"defect": "Mo on Ta's site"}, "method": {"name": "HSE06 supercell at one k-point, with the atoms held where r²SCAN left them after a search in PBEsol, and corrected for its size", "program": "VASP 6.6.1, with our DFT code for the band gap and the permittivities, and pydefect 0.10.1 for the correction"}, "notes": ["Charges from +1 to −1 were calculated, in a supercell of 72 atoms whose images lie 9.9 Å apart. There, at one mean-value k-point, away from Γ, VASP relaxed twelve defect structures with PBEsol, and then, with r²SCAN, the best at each charge that the defect held. A relaxation stops, often at its first step in the second functional, once it is predicted to gain under 4 meV more in the first or 8 meV in the second, and that gain is counted. One that runs out of steps may have up to 50 meV left. The size correction (after Kumagai and Oba) uses a static permittivity of 10.0.", "Where Mo has a partly filled d or f shell, its levels are less sure, since its structures and spins come from semilocal functionals, and a hybrid too can misplace such a shell.", "Each charge's spin was chosen at a k-point that splits degenerate levels, and in PBEsol unless another came close there, so a higher one may be the true one. Only the nearest neighbours are listed, so longer bonds may be left out.", "The remaining notes are on the crystal's structure and ground state.", "The gap of a halide in r²SCAN is typically 25 to 35% too narrow, by our tests."], "caution": "Some of these results are doubtful; see the notes after them.", "structure": {"cell": {"a": 9.908}, "sites": [["Ba", "4a", 0, 0, 0], ["Ba", "4b", 0.5, 0.5, 0.5], ["Ta", "8c", 0.2234, 0.2234, 0.2234], ["F", "8c", 0.3358, 0.3358, 0.3358], ["F", "24d", 0.0529, 0.1178, 0.2561], ["F", "24d", 0.1008, 0.1348, 0.7747]], "relaxed_in": "r²SCAN", "starting_structure": "a calculated one from the Materials Project"}, "values": {"host_band_gap_eV": 8.06, "stable_charges": [1, 0, -1], "transition_levels": [{"charges": "+1/0", "above_valence_band_eV": 3.8, "below_conduction_band_eV": 4.26}, {"charges": "0/-1", "above_valence_band_eV": 5.18, "below_conduction_band_eV": 2.88}]}, "ground_state": {"method": "r²SCAN", "program": "our DFT code", "energy_above_hull_meV_per_atom": 0, "magnetic_order": "none"}, "notes_on_the_results": {"notes": ["VASP then ran HSE06 on three of the defect's structures and on the perfect cell, with the atoms held. Those are the states that were stable in r²SCAN or might become so, with any other spin that lay lowest in PBEsol but that neither of the two could hold, and the hybrid hasn't tested any other charge. The valence-band top is the perfect cell's highest level, moved by r²SCAN's step from its k-point to the true top, and the gap of 8.1 eV is HSE06's by our DFT code. These values leave out spin–orbit coupling, which narrows the ground state's gap by 0.06 eV.", "As the Fermi level rises through the gap, the defect's charge goes from +1 to 0, then −1. (+1/0) lies 3.80 eV above the valence-band top and 4.26 eV below the conduction-band bottom. (0/−1) lies 5.18 eV above the valence-band top and 2.88 eV below the conduction-band bottom.", "Counting from the valence-band top, the study from r²SCAN's energies, in the same gap, has (+1/0) at 4.08 eV; (0/−1) at 5.34 eV.", "At a charge of +1, it has 7 F at 1.85 to 1.94 Å, where Ta had 7 F at 1.93 to 2.01 Å. At a charge of 0, with one unpaired electron and 91% of the atoms' spin on one Mo, it has 7 F at 1.91 to 1.99 Å, where Ta had 7 F at 1.93 to 2.01 Å. At a charge of −1, with two unpaired electrons and 93% of the atoms' spin on one Mo, it has 7 F at 1.98 to 2.04 Å, where Ta had 7 F at 1.93 to 2.01 Å.", "HSE06 often makes so wide a gap too narrow, by a few tenths of an eV or, in the widest, by over 2 eV, so levels may lie further from one edge or both than is given, and one just inside the true gap may be missed.", "The remaining notes are on the crystal's structure and ground state.", "Learned potentials relaxed some other structures of this formula and put them higher, and DFT didn't calculate them, so one may still be lower."], "on_the_method": {"known_error": "Twenty donors' levels were 0.13 eV from measured ones on average, but the eight deeper than 0.1 eV were 0.3 off and the worst 1.2."}}, "run_times": {"this_property": ["Our DFT code, r²SCAN single point (72 atoms, 3×3×3 k-mesh): 11 s on 16 vCPUs (AMD EPYC).", "Our DFT code, HSE06 single point with band energies (72 atoms, 2×2×2 k-mesh, bands at 2 k-points): 5.7 min on 32 vCPUs (AMD EPYC).", "Our DFT code, r²SCAN single point with band energies (72 atoms, 3×3×3 k-mesh, bands at 4 k-points): 15 s on 16 vCPUs (AMD EPYC).", "Our DFT code, r²SCAN DFPT Γ-point phonons, permittivity and Born charges with their ground state (72 atoms, 3×3×3 k-mesh, further k-points of its own for the field's response): 5.8 min on 16 vCPUs (AMD EPYC).", "pydefect, finite-size charge corrections, 13 runs: 2 s each on 4 vCPUs, summing to 26 s.", "Its runs, timed or not, include those on the perfect crystal, and the semilocal search for the defect's structures."]}}